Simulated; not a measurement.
{"formula": "Sn5Te4S", "space_group": "R3m", "property": "refractive index and optical absorption", "method": {"name": "r²SCAN+rVV10 by independent particles, moved to HSE06's gap, without excitons, local fields, phonons or spin–orbit coupling", "program": "dft"}, "notes": ["If p, d or f levels of Te form a band edge, spin–orbit coupling mixes them, which can shrink the spread between polarisations.", "Coordinates of k are in the reciprocal axes of the conventional cell."], "caution": "Some of these results are doubtful; see the notes after them.", "values": {"refractive_index_at_589_nm": null, "onset_of_direct_absorption_at_1_per_μm_eV": null}, "structure": {"cell": {"a": 4.398, "c": 53.9}, "sites": [["Sn", "3a", 0, 0, 0], ["Sn", "3a", 0, 0, 0.1944], ["Sn", "3a", 0, 0, 0.3886], ["Sn", "3a", 0, 0, 0.5972], ["Sn", "3a", 0, 0, 0.7915], ["Te", "3a", 0, 0, 0.0882], ["Te", "3a", 0, 0, 0.2967], ["Te", "3a", 0, 0, 0.4911], ["Te", "3a", 0, 0, 0.8939], ["S", "3a", 0, 0, 0.6918]], "relaxed_in": "r²SCAN+rVV10", "starting_structure": "a calculated one, made by putting other elements into a structure from the Materials Project or the Crystallography Open Database and relaxing it with the learned potential PET-OMat"}, "ground_state": {"method": "r²SCAN+rVV10", "program": "dft", "energy_above_hull_meV_per_atom": 29, "magnetic_order": "none"}, "notes_on_the_results": {"notes": ["The unshifted direct gap is under 0.15 eV. The dipoles grow as one over that gap, and a shift doesn't shrink them, so the absorption near the edge can be far too high. So none of the figures in these notes is given as a value.", "Optical spectrum by independent particles, in the DFT code with r²SCAN+rVV10, without excitons, local fields, phonons or spin–orbit coupling. Every transition is moved up by 0.06 eV, which makes the least direct gap 0.18 eV, as in HSE06. That is also its band gap, to within 0.02 eV.", "The transition across r²SCAN+rVV10's least direct gap, at a point near k = (0.49, 0.01, 0.5), is allowed: its Kane energy 2|p|²/m is 1.46 eV, as a mean over polarisations (1.6 across c and 1.1 along c).", "Averaged over polarisations, absorption reaches 1 per μm (10⁴ cm⁻¹) at 0.20 eV, which is 0.03 eV above the band gap of 0.17 eV, and 10 per μm at 0.77 eV. At 589 nm (2.10 eV) it is 117 per μm.", "Some polarisation reaches 1 per μm at 0.19 eV, and at 0.32 eV all of them do, a spread of 0.13 eV. By axis, it is first reached at 0.32 eV across c and 0.19 eV along c.", "Up to 7 eV, the mean ε₂, smoothed by 0.1 eV, has peaks of 58 at 1.8 eV and 4.8 at 6.4 eV.", "With the ions held, the mean permittivity is 48.08 in the static limit, for a long-wave index of 6.93 and a birefringence of 0.037. At 589 nm the mean refractive index is 4.51 (4.48 across c and 4.57 along c), with a birefringence of 0.091. That photon's energy lies above the direct gap, so the index there is the real part of a complex one, and can change fast with the wavelength. The mean index doesn't rise from 656 nm to 486, where it is 5.47 and 2.79, so it has no Abbe number.", "Sunlight (AM1.5G) offers 69.0 mA/cm² above the band gap of 0.17 eV, of which a film 500 nm thick on a mirror, with no reflection at its front, absorbs 68.4. With only the radiative loss of a perfect absorber with that gap, the film's efficiency would be 0.8%.", "The remaining notes are on the crystal's structure and ground state.", "In r²SCAN+rVV10, a gap as narrow as this crystal's is often half the real one, or less."], "on_the_method": {"known_error": "Our tests don't cover a spectrum that fails its checks."}}, "run_times": {"this_property": ["HSE06 single point with band energies, 4 runs (10 atoms, 64 k-points): from 54 s (bands at 8 k-points) to 2.3 min (bands at 5 k-points) on 16 vCPUs, summing to 5.6 min.", "r²SCAN+rVV10 single point with independent-particle optics (10 atoms, 128 k-points, 124 bands, k·p interpolation between the k-points): 80 s on 4 vCPUs (AMD EPYC).", "r²SCAN+rVV10 single point with independent-particle optics (10 atoms, 128 k-points, 1 k-point for the optics, 14 empty bands): 52 s on 4 vCPUs (AMD EPYC).", "Together these used 99 vCPU-minutes."]}}